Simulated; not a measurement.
{"formula": "Ba2PtIn", "space_group": "Amm2", "property": "electric field gradients and quadrupole couplings", "method": {"name": "r²SCAN", "program": "dft", "known_error": "These runs use's own PAW data, which differ from the ground state's."}, "notes": ["The gradients are for atoms at rest. Vzz is the tensor's principal value of largest size. A coupling is the size of eQVzz/h, for the isotope's tabulated quadrupole moment Q (Stone, IAEA, INDC(NDS)-0833, 2021). A site's number counts its element's sites in the structure's order.", "Spin–orbit coupling is left out, which can move the gradients at and beside Pt and In. In our tests it moved some heavy elements' by next to nothing, and Bi's in Bi₂Se₃ by over half.", "We haven't compared a gradient at Pt with measurement, so the known error doesn't cover it."], "caution": "Some of these results are doubtful; see the notes after them.", "structure": {"cell": {"a": 4.568, "b": 5.207, "c": 11.865}, "sites": [["Ba", "2a", 0, 0, 0], ["Ba", "2b", 0.5, 0, 0.295], ["Pt", "2a", 0, 0, 0.7245], ["In", "2b", 0.5, 0, 0.6014]], "relaxed_in": "r²SCAN", "starting_structure": "a calculated one from the Alexandria database"}, "values": {"sites": {"Ba1": {"Vzz_1e21_V_per_m2": 2.49, "asymmetry": 0.6, "isotope": "137Ba", "quadrupole_coupling_size_MHz": 14.2, "highest_NQR_line_MHz": 7.51}, "Ba2": {"Vzz_1e21_V_per_m2": -9.64, "asymmetry": 0.31, "isotope": "137Ba", "quadrupole_coupling_size_MHz": 55.0, "highest_NQR_line_MHz": 27.9}, "Pt": {"Vzz_1e21_V_per_m2": -14.4, "asymmetry": 0.08, "Vzz_axis": "along a"}, "In": {"Vzz_1e21_V_per_m2": -1.77, "asymmetry": 0.11, "isotope": "115In", "quadrupole_coupling_size_MHz": 33.1, "highest_NQR_line_MHz": 5.5}}}, "ground_state": {"method": "r²SCAN", "program": "dft", "energy_above_hull_meV_per_atom": 90, "magnetic_order": "none"}, "notes_on_the_results": {"notes": ["By Löwdin's projections in the DFT code, Pt's d orbitals hold 9.18 electrons, and dxy + dx²−y² − (dxz + dyz)/2 − dz² is +0.08, with z along the axis of Vzz. These counts move charge from anions to cations, so they compare only between sites with like neighbours, and to about 0.03 electron. A positive imbalance makes Vzz more positive, but uneven p orbitals, which aren't counted, often outweigh it.", "The gradient at Pt is what is left of large parts that cancel.", "At Ba1, Ba2 and In, a coarser mesh of k-points may change the gradient by up to a quarter, or by 0.04 × 10²¹ V/m² where it is small."]}, "run_times": {"this_property": ["r²SCAN single point with electric field gradients (4 atoms, 7,448 k-points): 3.1 min on 4 vCPUs (Intel Xeon).", "r²SCAN single point with electric field gradients on a coarser k-mesh as a check (4 atoms, 2,646 k-points): 1.7 min on 4 vCPUs (Intel Xeon).", "r²SCAN single point (4 atoms, 1,600 k-points): 54 s on 4 vCPUs (Intel Xeon).", "Together these used 23 vCPU-minutes."]}}